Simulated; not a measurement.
{"subject": "A step of wet etching: the Si–Si bond of Si(SiH₃)F₂–SiH₃, attacked in water by HF₂⁻, with no further water molecules", "context": "The cluster is a free molecule that stands for one site of silicon, with no lattice to hold it. The etchant is met in buffered and dilute HF. Clusters and etchants are crossed systematically, so this needn't be a workable etch, and one step's rate isn't a film's etch rate.", "cluster_smiles": "F[Si:1](F)([SiH3])[SiH3:2]", "etchant_smiles": "[F-:3].F", "numbered_atoms": "1 is the centre, 2 leaves it, and 3 or an atom like it attacks. Protons on N, O, S and halogens are free to move, so the names are of the starting forms.", "total_charge": -1, "method": {"search": "A learned potential (OrbMol-v2), with a correction for the solvent that we fitted to DFT, searched at random for the complexes, intermediates and saddles, with protons passing directly or by way of the other molecules. It kept only paths on which the named etchant breaks the named bond, though a water may bind the centre too, and which leave the cluster's other bonds whole. So an attack by another of the molecules, on another bond or on a capping group may be faster. Most of that search ran on a quicker network that we taught to copy the potential, which then refined the lowest. All structures are closed shells, so no path by way of radicals, or of the solid's own electrons and holes, was searched.", "structures_and_vibrations": "B3LYP-D4 in PySCF, in a C-PCM continuum of water with SMD's radii (but at least 2 Å for metals), then converged the lowest candidates, followed each saddle downhill to both its ends by relaxations in short steps, and gave the vibrations, by differences of its forces. Its basis is def2-SVP on H to F, and def2-TZVP on heavier atoms without the main groups' f functions, with diffuse functions on N, chalcogens and halogens. Every structure, vibration and energy here is from DFT or beyond. ", "energies": "Final energies are single points by PySCF, in the def2-TZVPD basis with density fitting, in SMD's continuum of water at 25 °C, with SMD18's radii for Br and I and at least 2 Å for each metal. Elements past Kr have def2's scalar-relativistic core potentials, and there is no other relativity, no spin–orbit coupling and no counterpoise correction. The second continuum is C-PCM, with 1.2 times the van der Waals radii (1.32 Å for H, and at least 2.4 Å for metals) and no surface tensions. The values in a vacuum are on the same structures. There most ions with two or more negative charges don't bind their last electrons, which only the basis holds in. CCSD(T) is a composite estimate of its basis limit in a vacuum, with ωB97M-V's solvation energy added: Hartree–Fock in quadruple zeta, MP2's correlation extrapolated from triple and quadruple zeta (both by PySCF), and Psi4's DLPNO-CCSD(T) less its local MP2 in triple zeta, with its normal cut-offs, but for a tight one on pairs and looser ones on triples. The bases are jun-cc-pV(n+d)Z for H, B to F and Al to Cl, cc-pwCVnZ for the d block, and aug-cc-pwCVnZ less its highest diffuse shell for the heavier p block, with core potentials from Cu on. The d block's outer cores and the heavier p block's d shells are correlated, and other cores are frozen. On 14 small reactions of ours, the local approximation was 0.014 eV (0.6% of their mean size) from canonical CCSD(T) on average, and at most 0.04 eV (3%), and bound every complex a little too weakly.", "charges_and_bond_orders": "Charges, Wiberg's bond orders (both in intrinsic atomic orbitals) and frontier levels are ωB97M-V's in SMD. Atoms are numbered by their lines in that point's own structure, and angles are in degrees.", "free_energies": "A free energy adds to each method's energy the zero-point and thermal terms of a rigid rotor and harmonic oscillator, with Grimme's free-rotor entropy for soft modes, at 1 mol/L. Each state is the lowest arrangement that was found for it, with no symmetry number or entropy of conformers, so values are for one bond. Changes of conformer and of hydrogen bonds, the moves of protons away from an intermediate's centre or within the reactants' and products' complexes, and a metal's uptake of water are all taken to be fast.", "barriers_and_rates": "The barrier is the largest rise in free energy along the path, from the separate reactants, their complex, or any intermediate that is reached before that rise's top. B3LYP-D4, with estimated thermal terms, judges which minima off the path are so reached. But where such a minimum seemed deep enough to raise the barrier, and its way in lay within about 30 kJ/mol of that top, ωB97M-V at 25 °C settles it for all methods. Every method's barrier is along the path that is lowest by ωB97M-V, which needn't be its own lowest. Rates are Eyring's, with no tunnelling or recrossing. The continuum is that of pure water at 25 °C at every temperature, which is a rough stand-in for a hot or concentrated bath, and its own entropy is counted in the energy. Bringing molecules together costs a gas's entropy here, so a barrier from the separate reactants probably grows too fast with temperature, by roughly 15 kJ/mol in 100 K, and these rates give no reliable activation energy."}, "known_errors": "These calculations missed their check against measurements, in every method. On 31 measured rates of molecules in water, ωB97M-V's barriers are 13 kJ/mol (17%) off on average, which is over a hundredfold in rate. It orders 49 of 53 clearly different pairs of molecules' rates rightly, but its differences are about as far off as the measured ones are large. Against 19 etch rates of Si, Ge and their compounds, each taken as one site's barrier, it's 27 kJ/mol (30%) off, and orders only 16 of 21 clear pairs rightly, so it doesn't predict selectivities. Its 22 activation energies are 30 kJ/mol (51%) too low on average. No molecule tested an oxidation, fluoride's attack on Si, or any bond of Si or Ge but Si–O, and nothing tested HfO₂, ZrO₂, a low-k film or any III–V compound but AlN. For Si–Si and Si–H bonds, ωB97M-V's barriers are 4 kJ/mol (5%) off on average against five etch rates of silicon, in baths with no oxidant. The continuum alone hydrates a small ion too weakly, so with few waters the separate reactants lie too high, by tens of kJ/mol where there are none, and the levels above them are too low. The barrier can still be much higher, with so little water to carry a proton or hydrate the group that leaves. In our own tests, three new searches in place of the one, with an earlier and less thorough way of following them up, moved 102 barriers by 4 kJ/mol (6%) on average, 13 of them by over 10, and by at most 26. Converging and vibrating the structures again in a triple-zeta basis on every atom moved 21 smaller cases' barriers by 1.2 kJ/mol (1.4%) on average, and by at most 4. The forces leave out the grid's response. Adding it, on a finer grid, moved 34 structures' free energies by 0.3 kJ/mol on average (0.4% of a typical barrier), and by at most 3.", "separate_reactants": {"about": "The zero of every level is the cluster alone at 1 mol/L, and the etchant together with its waters at 1 mol/L, each in the continuum.", "cluster": {"centre": "Si2", "centre's_charge": 1.17, "centre's_neighbours": [{"atoms": "Si2–Si5", "group": "SiH₃, which leaves", "length_ang": 2.356, "bond_order": 0.94, "charge": 0.35}, {"atoms": "Si2–F1", "group": "F", "length_ang": 1.63, "bond_order": 0.62, "charge": -0.58, "hydrogen_bonds_accepted": 0, "angle_from_the_leaving_atom": 108}, {"atoms": "Si2–F3", "group": "F", "length_ang": 1.63, "bond_order": 0.62, "charge": -0.58, "hydrogen_bonds_accepted": 0, "angle_from_the_leaving_atom": 108}, {"atoms": "Si2–Si4", "group": "SiH₃", "length_ang": 2.356, "bond_order": 0.94, "charge": 0.35, "angle_from_the_leaving_atom": 120}], "highest_filled_eV": -9.652, "lowest_empty_eV": 0.825}, "etchant_with_its_waters": {"molecules": "HF₂⁻", "highest_filled_eV": -11.583}}, "mechanism": "associative: the centre takes a new group, and the bond breaks afterwards", "lowest_path_found": [{"point": "the reactants' complex", "molecules": "Si₃H₆F₂ + HF₂⁻", "free_energy_at_25_C_kJ_per_mol": {"ωB97M-V": 20.0, "PBE0-D3(BJ)": 25.4, "r²SCAN-D4": 17.8, "LC-ωPBE-D3(BJ)": 26.4, "CCSD(T)": 24.0, "ωB97M-V in C-PCM": 21.8}, "energy_without_thermal_terms_by_ωB97M-V_kJ_per_mol": -17.9, "centre": "Si2", "centre's_charge": 1.18, "centre's_neighbours": [{"atoms": "Si2–Si5", "group": "SiH₃, which leaves", "length_ang": 2.35, "bond_order": 0.94, "charge": 0.38}, {"atoms": "Si2–F1", "group": "F", "length_ang": 1.628, "bond_order": 0.62, "charge": -0.58, "hydrogen_bonds_accepted": 0, "angle_from_the_leaving_atom": 112}, {"atoms": "Si2–F3", "group": "F", "length_ang": 1.628, "bond_order": 0.62, "charge": -0.58, "hydrogen_bonds_accepted": 0, "angle_from_the_leaving_atom": 112}, {"atoms": "Si2–Si4", "group": "SiH₃", "length_ang": 2.36, "bond_order": 0.93, "charge": 0.33, "angle_from_the_leaving_atom": 116}]}, {"point": "held point 1", "what": "No lower saddle was found for this part, in which Si2–F7 forms. In its place this is the structure relaxed with Si2–F7 held apart, from which DFT falls to the bonded side when it's let go.", "force_left_on_that_bond_eV_per_ang": 0.15, "free_energy_at_25_C_kJ_per_mol": {"ωB97M-V": 18.5, "PBE0-D3(BJ)": 24.5, "r²SCAN-D4": 17.5, "LC-ωPBE-D3(BJ)": 24.0, "CCSD(T)": 22.0, "ωB97M-V in C-PCM": 20.5}, "energy_without_thermal_terms_by_ωB97M-V_kJ_per_mol": -21.9, "note": "By ωB97M-V, with the thermal terms, it lies under a neighbouring minimum, and so is no barrier from that side.", "centre": "Si2", "centre's_charge": 1.17, "centre's_neighbours": [{"atoms": "Si2–Si5", "group": "SiH₃, which leaves", "length_ang": 2.355, "bond_order": 0.94, "charge": 0.36}, {"atoms": "Si2–F1", "group": "F", "length_ang": 1.632, "bond_order": 0.62, "charge": -0.59, "hydrogen_bonds_accepted": 0, "angle_from_the_leaving_atom": 108}, {"atoms": "Si2–F3", "group": "F", "length_ang": 1.635, "bond_order": 0.61, "charge": -0.59, "hydrogen_bonds_accepted": 0, "angle_from_the_leaving_atom": 107}, {"atoms": "Si2–Si4", "group": "SiH₃", "length_ang": 2.355, "bond_order": 0.94, "charge": 0.36, "angle_from_the_leaving_atom": 122}, {"atoms": "Si2–F7", "group": "F", "length_ang": 3.275, "bond_order": 0, "charge": -0.68, "hydrogen_bonds_accepted": 1, "angle_from_the_leaving_atom": 65}]}, {"point": "intermediate 1", "what": "an adduct", "molecules": "Si₃H₆F₃⁻ + HF", "free_energy_at_25_C_kJ_per_mol": {"ωB97M-V": -18.1, "PBE0-D3(BJ)": -7.7, "r²SCAN-D4": -15.1, "LC-ωPBE-D3(BJ)": -7.5, "CCSD(T)": -14.1, "ωB97M-V in C-PCM": -17.2}, "energy_without_thermal_terms_by_ωB97M-V_kJ_per_mol": -63.1, "centre": "Si2", "centre's_charge": 1.21, "centre's_neighbours": [{"atoms": "Si2–Si5", "group": "SiH₃, which leaves", "length_ang": 2.351, "bond_order": 0.92, "charge": 0.32}, {"atoms": "Si2–F1", "group": "F", "length_ang": 1.654, "bond_order": 0.59, "charge": -0.6, "hydrogen_bonds_accepted": 0, "angle_from_the_leaving_atom": 116}, {"atoms": "Si2–F3", "group": "F", "length_ang": 1.715, "bond_order": 0.49, "charge": -0.65, "hydrogen_bonds_accepted": 0, "angle_from_the_leaving_atom": 96}, {"atoms": "Si2–Si4", "group": "SiH₃", "length_ang": 2.351, "bond_order": 0.92, "charge": 0.32, "angle_from_the_leaving_atom": 126}, {"atoms": "Si2–F6", "group": "F", "length_ang": 1.887, "bond_order": 0.34, "charge": -0.61, "hydrogen_bonds_accepted": 1, "angle_from_the_leaving_atom": 85}]}, {"point": "saddle 1", "what": "Between the two ends of its descents, Si2–Si5 breaks and H14 moves from F6 to Si5.", "unstable_mode_per_cm": "121i", "that_mode_mostly_changes": ["Si2–Si5", "Si5–H14"], "free_energy_at_25_C_kJ_per_mol": {"ωB97M-V": 43.0, "PBE0-D3(BJ)": 50.6, "r²SCAN-D4": 39.2, "LC-ωPBE-D3(BJ)": 66.2, "CCSD(T)": 48.5, "ωB97M-V in C-PCM": 44.1}, "energy_without_thermal_terms_by_ωB97M-V_kJ_per_mol": 0.1, "centre": "Si2", "centre's_charge": 1.51, "centre's_neighbours": [{"atoms": "Si2–Si5", "group": "SiH₃, which leaves", "length_ang": 2.903, "bond_order": 0.41, "charge": -0.09}, {"atoms": "Si2–F1", "group": "F", "length_ang": 1.663, "bond_order": 0.55, "charge": -0.62, "hydrogen_bonds_accepted": 0, "angle_from_the_leaving_atom": 170}, {"atoms": "Si2–F3", "group": "F", "length_ang": 1.63, "bond_order": 0.6, "charge": -0.58, "hydrogen_bonds_accepted": 0, "angle_from_the_leaving_atom": 75}, {"atoms": "Si2–Si4", "group": "SiH₃", "length_ang": 2.332, "bond_order": 0.92, "charge": 0.33, "angle_from_the_leaving_atom": 85}, {"atoms": "Si2–F7", "group": "F", "length_ang": 1.627, "bond_order": 0.6, "charge": -0.59, "hydrogen_bonds_accepted": 0, "angle_from_the_leaving_atom": 90}], "other_changing_bonds": [{"atoms": "Si5–H14", "length_ang": 2.269, "bond_order": 0.13}, {"atoms": "F6–H14", "length_ang": 0.965, "bond_order": 0.66}]}, {"point": "the products' complex", "molecules": "Si₂H₃F₄⁻ + SiH₄", "free_energy_at_25_C_kJ_per_mol": {"ωB97M-V": -163.6, "PBE0-D3(BJ)": -130.3, "r²SCAN-D4": -154.0, "LC-ωPBE-D3(BJ)": -139.5, "CCSD(T)": -159.5, "ωB97M-V in C-PCM": -161.5}, "energy_without_thermal_terms_by_ωB97M-V_kJ_per_mol": -207.2, "centre": "Si2", "centre's_charge": 1.7, "centre's_neighbours": [{"atoms": "Si2–Si5", "group": "SiH₄, which leaves", "length_ang": 4.116, "bond_order": 0, "charge": 0.58}, {"atoms": "Si2–F1", "group": "F", "length_ang": 1.722, "bond_order": 0.48, "charge": -0.66, "hydrogen_bonds_accepted": 0}, {"atoms": "Si2–F3", "group": "F", "length_ang": 1.648, "bond_order": 0.59, "charge": -0.61, "hydrogen_bonds_accepted": 0}, {"atoms": "Si2–Si4", "group": "SiH₃", "length_ang": 2.347, "bond_order": 0.89, "charge": 0.26}, {"atoms": "Si2–F6", "group": "F", "length_ang": 1.711, "bond_order": 0.49, "charge": -0.66, "hydrogen_bonds_accepted": 0}, {"atoms": "Si2–F7", "group": "F", "length_ang": 1.647, "bond_order": 0.58, "charge": -0.6, "hydrogen_bonds_accepted": 0}]}], "barrier": {"at_25_C_kJ_per_mol": {"ωB97M-V": 61.0, "PBE0-D3(BJ)": 58.3, "r²SCAN-D4": 54.3, "LC-ωPBE-D3(BJ)": 73.7, "CCSD(T)": 62.5, "ωB97M-V in C-PCM": 61.3}, "range_over_the_methods_kJ_per_mol": 19.4, "that_range_as_percent_of_ωB97M-V's_barrier": 32, "by_ωB97M-V_it_runs": "from intermediate 1 to saddle 1", "its_parts_by_ωB97M-V_kJ_per_mol": {"energy_in_a_vacuum": 57.8, "the_continuum": 5.4, "zero_point_energy": -3.9, "thermal_enthalpy": -1.1, "minus_T_times_entropy": 2.8}, "the_same_rise_by_the_structures'_B3LYP-D4_kJ_per_mol": 77.7}, "rates": [{"celsius": 25, "barrier_by_ωB97M-V_kJ_per_mol": 61.0, "log10_of_the_rate_per_second_with_1_mol_per_L_of_etchant": {"ωB97M-V": 2.1, "PBE0-D3(BJ)": 2.6, "r²SCAN-D4": 3.3, "LC-ωPBE-D3(BJ)": -0.1, "CCSD(T)": 1.8, "ωB97M-V in C-PCM": 2.0}, "log10_of_the_dilute_rate_constant_from_the_separate_reactants_by_ωB97M-V_L_per_mol_s": 5.3}, {"celsius": 80, "barrier_by_ωB97M-V_kJ_per_mol": 61.3, "log10_of_the_rate_per_second_with_1_mol_per_L_of_etchant": {"ωB97M-V": 3.8, "PBE0-D3(BJ)": 4.2, "r²SCAN-D4": 4.8, "LC-ωPBE-D3(BJ)": 1.9, "CCSD(T)": 3.6, "ωB97M-V in C-PCM": 3.8}}], "net_reaction": {"about": "That bond's reaction with the neutral reagent, between separate molecules in the continuum with no explicit water, each at 1 mol/L but for water, which is pure. Against eight measured equilibria, ωB97M-V's net reactions are 28 kJ/mol (109%) too favourable for the four in which HF replaces a borate's OH, and 6 (47%) off on average for the rest. Against the NBS tables (Wagman et al., J. Phys. Chem. Ref. Data 11, Suppl. 2, 1982), ωB97M-V in SMD hydrates a lone HF 14 kJ/mol (43%) too weakly, and a water 4 kJ/mol (16%) too strongly, which by itself makes the side with HF too high.", "smiles": "F + F[Si](F)([SiH3])[SiH3] >> F[Si](F)(F)[SiH3] + [SiH4]", "free_energy_at_25_C_kJ_per_mol": {"ωB97M-V": -158.3, "PBE0-D3(BJ)": -135.7, "r²SCAN-D4": -154.2, "LC-ωPBE-D3(BJ)": -142.3, "CCSD(T)": -155.2, "ωB97M-V in C-PCM": -159.9}, "energy_without_thermal_terms_by_ωB97M-V_kJ_per_mol": -152.3}, "starts_in_the_search": 11087, "series": ["Si–SiH₃, with F or SiH₃ on the centre, in which what changes is the number of SiH₃ groups on the centre", "Si(SiH₃)–SiH₃, with H or F on the centre, in which what changes is the number of F groups on the centre", "Si(SiH₃)–SiH₃, with OH or F on the centre, in which what changes is the number of F groups on the centre", "MF₂ with two M′H₃ groups, one of which leaves, in which what changes is the elements M and M′", "Si(SiH₃)F₂–SiH₃ with each etchant"], "structures_ang": {"the separate cluster": ["F 0.910 0.989 1.767", "Si 0.670 0.075 0.439", "F 2.112 -0.649 0.212", "Si 0.292 1.518 -1.384", "Si -0.909 -1.588 0.980", "H 1.452 2.432 -1.536", "H -0.944 2.298 -1.127", "H 0.124 0.700 -2.611", "H -2.196 -0.929 1.316", "H -0.420 -2.374 2.141", "H -1.090 -2.474 -0.197"], "the reactants' complex": ["F -2.055 0.068 0.443", "Si -0.616 -0.018 -0.313", "F -0.465 -1.580 -0.747", "Si -0.870 1.187 -2.326", "Si 1.147 0.675 1.076", "F -0.234 -1.435 2.198", "F 0.862 -3.422 1.908", "H -2.029 0.684 -3.110", "H -1.078 2.625 -2.013", "H 0.368 1.048 -3.138", "H 1.807 1.809 0.360", "H 0.661 1.204 2.371", "H 2.170 -0.382 1.248", "H 0.334 -2.463 2.043"], "held point 1": ["F 1.390 1.444 1.039", "Si 1.198 0.148 0.066", "F 2.739 -0.258 -0.300", "Si 0.305 -1.612 1.352", "Si 0.181 0.872 -1.930", "F -2.115 1.664 1.351", "F -2.062 -0.146 -0.042", "H -0.338 -2.613 0.468", "H -0.650 -1.101 2.362", "H 1.438 -2.269 2.061", "H -0.798 1.951 -1.667", "H -0.457 -0.273 -2.623", "H 1.257 1.413 -2.808", "H -2.090 0.781 0.671"], "intermediate 1": ["F -0.846 -0.190 -1.921", "Si 0.243 -0.133 -0.677", "F 1.506 -0.719 -1.680", "Si 0.226 -1.973 0.786", "Si 1.232 1.957 -0.254", "F -1.176 0.519 0.382", "F -3.552 0.098 0.130", "H 1.171 -3.059 0.404", "H -1.139 -2.566 0.866", "H 0.592 -1.528 2.161", "H 1.473 2.120 1.208", "H 2.537 2.155 -0.944", "H 0.326 3.062 -0.676", "H -2.592 0.258 0.216"], "saddle 1": ["F -1.942 2.315 0.078", "Si -1.139 0.860 0.043", "F -2.026 0.183 1.231", "Si 1.038 1.611 0.412", "Si -0.024 -1.801 0.366", "F 0.683 -0.797 -2.573", "F -1.720 0.424 -1.413", "H 1.161 3.083 0.612", "H 1.545 0.916 1.621", "H 1.854 1.212 -0.761", "H 0.292 -1.711 1.834", "H -1.193 -2.752 0.340", "H 1.101 -2.681 -0.128", "H 0.371 -0.863 -1.661"], "the products' complex": ["F -0.959 1.861 -1.571", "Si -1.322 1.121 -0.059", "F -2.619 2.124 0.105", "Si 0.848 1.670 0.647", "Si 0.673 -2.462 -0.414", "F -1.714 0.381 1.433", "F -1.706 -0.274 -0.847", "H 1.027 3.150 0.622", "H 1.191 1.203 2.017", "H 1.856 1.099 -0.289", "H 0.939 -1.665 -1.634", "H 1.760 -3.460 -0.239", "H -0.620 -3.175 -0.542", "H 0.644 -1.574 0.772"]}, "run_times": ["search by a learned potential (OrbMol-v2) plus a model of solvation, 2 runs (11 to 14 atoms): 17 to 875 s each on 16 vCPUs (AMD EPYC, Intel Xeon).", "convergence of saddles, with the descents to their ends, by B3LYP-D4 in C-PCM water, in PySCF, 4 runs (14 atoms): 335 to 2,824 s each on 4 vCPUs (AMD EPYC).", "relaxation of the lowest candidates by B3LYP-D4 in C-PCM water, in PySCF, 9 runs (2 to 14 atoms): 12 to 285 s each on 4 vCPUs (AMD EPYC).", "vibrations by B3LYP-D4 in C-PCM water, in PySCF, 5 runs (14 atoms): 119 to 168 s each on 16 vCPUs (AMD EPYC, Intel Xeon).", "def2-TZVPD single points in PySCF, in four functionals in SMD water, and in ωB97M-V also in C-PCM and a vacuum, 11 runs (2 to 14 atoms): 11 to 313 s each on 4 vCPUs (AMD EPYC, Intel Xeon).", "vibrations by B3LYP-D4 in C-PCM water, in PySCF, 5 runs (2 to 11 atoms): 6 to 132 s each on 4 vCPUs (AMD EPYC, Intel Xeon).", "search by a learned potential (OrbMol-v2) plus a model of solvation, 4 runs (2 to 8 atoms): 11 to 22 s each on 4 vCPUs (AMD EPYC)."]}